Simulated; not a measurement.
{"formula": "Sc2O3", "space_group": "Ia-3", "property": "a dopant's or impurity's charge states, levels and formation energy", "of": {"defect": "interstitial C"}, "series": ["Guests between the atoms in Sc2O3 (Ia-3)", "C between the atoms in different crystals"], "results": {"r²SCAN": {"method": {"name": "r²SCAN supercell at one k-point, searched from several starting structures in PBEsol, corrected for its size, and set against HSE06's band edges, with the energies of the states that are stable or nearly so from a larger supercell of 160 atoms", "program": "VASP 6.6.1 for the supercells and the alignment of the band edges, and our DFT code for the host's permittivities, gap in HSE06 and competing phases, with our own scripts for the search, the relaxations and the size correction", "known_error": "As it's run here, against 10 measured levels of interstitials (all in Si or Ge), this method was 0.08 eV off on average, or 7% of the gap (18% at worst), where guessing mid-gap is 27% off. Any that it didn't find in the gap (2) count as at its edge. That passed our mark. The tests of the method as it's run here weren't blind: the calculation, and our rules for which values count, were refined after results on those cases had been seen, though nothing was fitted to them. Formation energies were checked only for 8 interstitial 3d metals in Si, and were 0.43 eV (16%) from measured ones on average, and mostly too low.", "formation_energies": "They are VASP's, all lowered by 0.22 eV, which is our DFT code's difference from it on single points at a charge of +2, each with its own elements. That is because VASP's PAW files here are lighter. At a charge of +4 the shifted energy still lies about 0.21 eV above our DFT code's."}, "values": {"host_band_gap_in_HSE06_eV": 5.69, "stable_charges": null, "transition_levels": [{"charges": "+4/+2", "above_valence_band_eV": 2.45, "below_conduction_band_eV": 3.24}, {"charges": "+2/+1", "above_valence_band_eV": 3.02, "below_conduction_band_eV": 2.67}, {"charges": "+1/0", "above_valence_band_eV": null, "below_conduction_band_eV": null}, {"charges": "0/-1", "above_valence_band_eV": null, "below_conduction_band_eV": null}, {"charges": "-1/-2", "above_valence_band_eV": 4.33, "below_conduction_band_eV": 1.36}], "formation_energy_with_fermi_level_at_valence_band_top_eV": {"+4": -5.72, "+3": -2.96, "+2": -0.82, "+1": 2.2, "0": null, "-1": 9.06, "-2": 13.39}, "formation_energy_with_fermi_level_in_mid_gap_eV": null, "growth_for_these_energies": {"favours_the_defect": "most", "chemical_potentials_from_elements_at_0_K_eV": {"C": 0.0}, "in_equilibrium_with": ["elemental C"]}, "unpaired_electrons": {"+4": 0, "+2": 0, "+1": 1, "0": 0, "-1": 1, "-2": 0}, "capture_of_a_carrier": {"charge_before": 4, "captures": "electron", "zero_phonon_line_eV": 2.93, "relaxation_energy_eV": 1.65, "mean_phonon_energy_meV": null, "huang_rhys_factor": null, "classical_barrier_to_nonradiative_capture_eV": 0.25, "emission_peak_if_radiative_eV": 1.28, "emission_width_at_300_K_eV": null}}, "bader_charges": {"method": "Bader's partition of r²SCAN's density in our DFT code, on VASP's structures and spins, in units of e. They are usually much smaller than formal charges.", "by_the_cell's_charge": {"+4": {"guest": 2.32, "nearest_neighbours": [{"element": "O", "count": 3, "mean_charge": -1.32, "in_the_perfect_crystal": -1.4}]}, "+2": {"guest": 1.11, "nearest_neighbours": [{"element": "O", "count": 2, "mean_charge": -1.33, "in_the_perfect_crystal": -1.4}]}, "+1": {"guest": 0.47, "nearest_neighbours": [{"element": "O", "count": 2, "mean_charge": -1.3, "in_the_perfect_crystal": -1.4}]}, "−1": {"guest": -0.5, "nearest_neighbours": [{"element": "O", "count": 1, "mean_charge": -1.24, "in_the_perfect_crystal": -1.4}]}, "−2": {"guest": -0.9, "nearest_neighbours": [{"element": "O", "count": 1, "mean_charge": -1.24, "in_the_perfect_crystal": -1.4}]}}}, "second_code": {"method": "Our DFT code repeated the stable states in r²SCAN as single points on VASP's structures and spins, with its own PAW files and its own energies of the elements. It then searched each for a lower electronic state, with the spin free and the atoms held. The structures, the band edges, any change in a larger supercell and any hydrogen-like estimate are taken from the first calculation, so those aren't checked.", "levels_above_valence_band": {"(+4/+2)": {"VASP_eV": 2.45, "dft_eV": 2.55, "difference_as_percent_of_the_gap": 1.8}, "(+2/+1)": {"VASP_eV": 3.02, "dft_eV": 3.13, "difference_as_percent_of_the_gap": 1.9}, "(−1/−2)": {"VASP_eV": 4.33, "dft_eV": 4.33, "difference_as_percent_of_the_gap": 0.0}}, "search_by_charge": {"+4": "It found no state more than 0.05 eV lower.", "+2": "It found no state more than 0.05 eV lower.", "+1": "It found no state more than 0.05 eV lower.", "−1": "It found no state more than 0.05 eV lower.", "−2": "It found no state more than 0.05 eV lower."}}, "g0w0": {"method": "Our DFT code ran G₀W₀ from r²SCAN, without spin–orbit coupling, on the host's own cell, with a k-mesh of 2×2×2, and on the defect's closed shells, with the supercell's 80 sites and one k-point. A closed shell's quasiparticle gives the level with the atoms held, and our own code corrects that for the cell's size, taking its charge as a point. VASP's energy of the relaxation that follows is added where an electron leaves, and subtracted where one arrives. A level that takes several electrons at once is the mean of its steps. These levels weren't converged in the cell's size or checked against measurements, and a d or f level can depend strongly on the functional from which G₀W₀ starts.", "host's_gap_eV": 6.34, "levels": {"(+4/+2)": {"r²SCAN's_level_as_percent_of_HSE06's_gap": 43, "G₀W₀'s_level_above_its_valence_band_eV": 2.63, "as_percent_of_its_gap": 41, "steps": [{"from_charge": 4, "to_charge": 3, "G₀W₀'s_level_with_the_atoms_held_eV": 4.92, "r²SCAN's_relaxation_energy_eV": 1.65, "change_in_a_larger_supercell_eV": 0.04}, {"from_charge": 2, "to_charge": 3, "G₀W₀'s_level_with_the_atoms_held_eV": -0.14, "r²SCAN's_relaxation_energy_eV": 2.08, "change_in_a_larger_supercell_eV": 0.01}]}, "(+2/+1)": {"r²SCAN's_level_as_percent_of_HSE06's_gap": 53, "G₀W₀'s_level_above_its_valence_band_eV": 3.43, "as_percent_of_its_gap": 54, "steps": [{"from_charge": 2, "to_charge": 1, "G₀W₀'s_level_with_the_atoms_held_eV": 4.88, "r²SCAN's_relaxation_energy_eV": 1.36, "change_in_a_larger_supercell_eV": -0.09}]}, "(−1/−2)": {"r²SCAN's_level_as_percent_of_HSE06's_gap": 76, "G₀W₀'s_level_above_its_valence_band_eV": 4.68, "as_percent_of_its_gap": 74, "steps": [{"from_charge": -2, "to_charge": -1, "G₀W₀'s_level_with_the_atoms_held_eV": 3.73, "r²SCAN's_relaxation_energy_eV": 0.91, "change_in_a_larger_supercell_eV": 0.05}]}}}}, "HSE06": {"method": {"name": "HSE06 supercell at one k-point, with the atoms relaxed from where r²SCAN left them after a search in PBEsol, and corrected for its size, with r²SCAN's changes of energy in a larger supercell of 160 atoms", "program": "Our DFT code, after the semilocal runs in VASP 6.6.1, with our own scripts for the search, the relaxations and the size correction", "known_error": "As it's run here, against 9 measured levels of interstitials (all in Si or Ge), this method was 0.13 eV off on average, or 12% of the gap (28% at worst), where guessing mid-gap is 26% off. Any that it didn't find in the gap (2) count as at its edge. That missed our pass mark, since it lacked over a fifth of the levels. It gave no value for 1 more. The tests of the method as it's run here weren't blind: the calculation, and our rules for which values count, were refined after results on those cases had been seen, though nothing was fitted to them."}, "values": {"host_band_gap_eV": 5.71, "stable_charges": null, "transition_levels": [{"charges": "+4/+2", "above_valence_band_eV": 2.76, "below_conduction_band_eV": 2.96}, {"charges": "+2/+1", "above_valence_band_eV": 3.35, "below_conduction_band_eV": 2.37}, {"charges": "+1/-1", "above_valence_band_eV": null, "below_conduction_band_eV": null}, {"charges": "-1/-2", "above_valence_band_eV": 4.46, "below_conduction_band_eV": 1.25}]}}, "DD-RSH-CAM": {"method": {"name": "DD-RSH-CAM supercell at one k-point, with the atoms relaxed from where r²SCAN left them after a search in PBEsol, and corrected for its size, with r²SCAN's changes of energy in a larger supercell of 160 atoms", "program": "Our DFT code, after the semilocal runs in VASP 6.6.1, with our own scripts for the search, the relaxations and the size correction", "known_error": "As it's run here, against 9 measured levels of interstitials (all in Si or Ge), this method was 0.23 eV off on average, or 20% of the gap (54% at worst), and mostly too high, where guessing mid-gap is 26% off. Any that it didn't find in the gap (2) count as at its edge. That missed our pass mark, since it lacked over a fifth of the levels. It gave no value for 1 more. The tests of the method as it's run here weren't blind: the calculation, and our rules for which values count, were refined after results on those cases had been seen, though nothing was fitted to them."}, "values": {"host_band_gap_eV": 7.28, "stable_charges": null, "transition_levels": [{"charges": "+4/+2", "above_valence_band_eV": 3.66, "below_conduction_band_eV": 3.61}, {"charges": "+2/+1", "above_valence_band_eV": 4.29, "below_conduction_band_eV": 2.98}, {"charges": "+1/-1", "above_valence_band_eV": null, "below_conduction_band_eV": null}, {"charges": "-1/-2", "above_valence_band_eV": 5.49, "below_conduction_band_eV": 1.78}]}}}, "explaining_quantities": {"about": "These are for the first supercell, and the charges that came out stable, except those whose energy is only an estimate. Each functional relaxes from the last one's structure, and stops once it's predicted to gain under 8 meV more (16 in r²SCAN, after its first step), so distances may be a few hundredths of an Å off its own minimum, or still the last one's. One k-point can split bonds that should be equal, by as much as 6% for a soft centre in a narrow gap, and so a splitting of that size doesn't show a real distortion. A guest's move off its site may be false too. Orbitals are Kohn–Sham ones at the supercell's one k-point, which misses the band edges, and count from that functional's own valence-band top with no correction for the cell's charge, so they aren't transition levels. The nearest atoms needn't all be bonded.", "host_band_edges_on_r²SCAN's_structure_with_the_mean_potentials_aligned": {"r²SCAN": {"valence_band_top_eV": 0.0, "conduction_band_bottom_eV": 4.45}, "HSE06": {"valence_band_top_eV": -0.68, "conduction_band_bottom_eV": 5.02}}, "host_static_permittivity_in_r²SCAN_principal_values": [15.6, 15.6, 15.6], "r²SCAN": {"moments_and_shares": "within VASP's atomic spheres", "by_charge": {"+4": {"is_settled": false, "nearest_atoms_Å": {"O": [1.28, 1.29, 1.29], "Sc": [2.5]}, "largest_move_of_a_host_atom_Å": 0.86, "the_cell's_moment_μB": 0, "highest_filled_orbital": {"eV": -0.16, "percent_on_the_guest": 0}, "lowest_empty_orbital": {"eV": 3.83, "percent_on_the_guest": 40}}, "+2": {"is_settled": false, "no_atom_moved_in_this_functional": true, "nearest_atoms_Å": {"O": [1.32, 1.32], "Sc": [2.27, 2.42]}, "largest_move_of_a_host_atom_Å": 0.55, "the_cell's_moment_μB": 0, "highest_filled_orbital": {"eV": 0.35}, "lowest_empty_orbital": {"eV": 3.46, "percent_on_the_guest": 38}}, "+1": {"is_settled": false, "nearest_atoms_Å": {"O": [1.39, 1.4], "Sc": [2.22, 2.33]}, "largest_move_of_a_host_atom_Å": 0.34, "the_cell's_moment_μB": 1, "moment_on_the_guest_μB": 0.34, "highest_filled_orbital": {"eV": 2.12, "percent_on_the_guest": 36}, "lowest_empty_orbital": {"eV": 3.75, "percent_on_the_guest": 24}}, "-1": {"is_settled": false, "no_atom_moved_in_this_functional": true, "nearest_atoms_Å": {"O": [1.34], "Sc": [2.11, 2.21, 2.21]}, "largest_move_of_a_host_atom_Å": 1.39, "the_cell's_moment_μB": 1, "moment_on_the_guest_μB": 0.28, "highest_filled_orbital": {"eV": 2.23, "percent_on_the_guest": 32}, "lowest_empty_orbital": {"eV": 3.74, "percent_on_the_guest": 23}}, "-2": {"is_settled": false, "no_atom_moved_in_this_functional": true, "nearest_atoms_Å": {"O": [1.41], "Sc": [2.01, 2.17, 2.19]}, "largest_move_of_a_host_atom_Å": 1.4, "the_cell's_moment_μB": 0, "highest_filled_orbital": {"eV": 2.93, "percent_on_the_guest": 28}, "lowest_empty_orbital": {"eV": 4.69, "percent_on_the_guest": 0}}}}, "HSE06": {"moments_and_shares": "Hirshfeld's and Voronoi's, in our DFT code", "by_charge": {"+4": {"is_settled": false, "nearest_atoms_Å": {"O": [1.27, 1.29, 1.29], "Sc": [2.51]}, "largest_move_of_a_host_atom_Å": 0.87, "the_cell's_moment_μB": 0, "highest_filled_orbital": {"eV": -0.17, "percent_on_the_guest": 0}, "lowest_empty_orbital": {"eV": 5.28, "percent_on_the_guest": 36}}, "+2": {"is_settled": false, "nearest_atoms_Å": {"O": [1.3, 1.3], "Sc": [2.28, 2.42]}, "largest_move_of_a_host_atom_Å": 0.57, "the_cell's_moment_μB": 0, "highest_filled_orbital": {"eV": 0.45, "percent_on_the_guest": 34}, "lowest_empty_orbital": {"eV": 4.83, "percent_on_the_guest": 43}}, "+1": {"is_settled": false, "nearest_atoms_Å": {"O": [1.39, 1.4], "Sc": [2.22, 2.34]}, "largest_move_of_a_host_atom_Å": 0.35, "the_cell's_moment_μB": 1, "moment_on_the_guest_μB": 0.45, "highest_filled_orbital": {"eV": 2.45, "percent_on_the_guest": 45}, "lowest_empty_orbital": {"eV": 4.92, "percent_on_the_guest": 36}}, "-1": {"is_settled": false, "nearest_atoms_Å": {"O": [1.34], "Sc": [2.11, 2.19, 2.2]}, "largest_move_of_a_host_atom_Å": 1.39, "the_cell's_moment_μB": 1, "moment_on_the_guest_μB": 0.43, "highest_filled_orbital": {"eV": 2.41, "percent_on_the_guest": 46}, "lowest_empty_orbital": {"eV": 4.82, "percent_on_the_guest": 37}}, "-2": {"is_settled": false, "nearest_atoms_Å": {"O": [1.41], "Sc": [2.0, 2.16, 2.17]}, "largest_move_of_a_host_atom_Å": 1.4, "the_cell's_moment_μB": 0, "highest_filled_orbital": {"eV": 3.23, "percent_on_the_guest": 43}, "lowest_empty_orbital": {"eV": 5.96, "percent_on_the_guest": 1}}}}, "DD-RSH-CAM": {"moments_and_shares": "Hirshfeld's and Voronoi's, in our DFT code", "by_charge": {"+4": {"is_settled": false, "nearest_atoms_Å": {"O": [1.25, 1.27, 1.27], "Sc": [2.5]}, "largest_move_of_a_host_atom_Å": 0.89, "the_cell's_moment_μB": 0, "highest_filled_orbital": {"eV": -0.18, "percent_on_the_guest": 0}, "lowest_empty_orbital": {"eV": 6.85}}, "+2": {"is_settled": false, "nearest_atoms_Å": {"O": [1.28, 1.29], "Sc": [2.28, 2.41]}, "largest_move_of_a_host_atom_Å": 0.6, "the_cell's_moment_μB": 0, "highest_filled_orbital": {"eV": 0.62, "percent_on_the_guest": 38}, "lowest_empty_orbital": {"eV": 6.35, "percent_on_the_guest": 43}}, "+1": {"is_settled": false, "nearest_atoms_Å": {"O": [1.39, 1.4], "Sc": [2.23, 2.35]}, "largest_move_of_a_host_atom_Å": 0.36, "the_cell's_moment_μB": 1, "moment_on_the_guest_μB": 0.47, "highest_filled_orbital": {"eV": 2.76, "percent_on_the_guest": 48}, "lowest_empty_orbital": {"eV": 6.43, "percent_on_the_guest": 36}}, "-1": {"is_settled": false, "nearest_atoms_Å": {"O": [1.33], "Sc": [2.12, 2.2, 2.21]}, "largest_move_of_a_host_atom_Å": 1.37, "the_cell's_moment_μB": 1, "moment_on_the_guest_μB": 0.45, "highest_filled_orbital": {"eV": 2.92, "percent_on_the_guest": 46}, "lowest_empty_orbital": {"eV": 6.39, "percent_on_the_guest": 37}}, "-2": {"is_settled": false, "nearest_atoms_Å": {"O": [1.41], "Sc": [2.0, 2.16, 2.17]}, "largest_move_of_a_host_atom_Å": 1.39, "the_cell's_moment_μB": 0, "highest_filled_orbital": {"eV": 3.74, "percent_on_the_guest": 46}, "lowest_empty_orbital": {"eV": 7.52, "percent_on_the_guest": 1}}}}}, "structure": {"host": {"relaxed_in": "r²SCAN", "relaxed_by": "our DFT code", "cell": {"a": 9.834}, "sites": [["Sc", "8a", 0, 0, 0], ["Sc", "24d", 0.2859, 0, 0.25], ["O", "48e", 0.0955, 0.1415, 0.6312]], "starting_structure": "a measured one from the Crystallography Open Database"}, "defect_in_r²SCAN": {"supercell_vectors_Å": [[0.0, 0.0, -9.834], [0.0, 9.834, 0.0], [9.834, 0.0, 0.0]], "the_16_nearest_atoms_from_the_guest_by_charge_Å": {"+4, not settled": [["O", 0.65, 0.59, -0.93], ["O", -1.06, 0.53, 0.51], ["O", 0.45, -1.1, 0.51], ["Sc", -0.39, -0.38, 2.44], ["Sc", 2.39, -0.78, -0.79], ["Sc", -0.53, 2.44, -0.85], ["O", -1.73, -1.56, -1.66], ["O", -1.66, 1.15, -2.07], ["O", 0.98, -1.78, -2.08], ["Sc", -0.42, -0.41, -2.89], ["Sc", -2.96, -0.07, -0.83], ["Sc", -0.37, -2.94, -0.82], ["O", 0.91, 1.16, 2.88], ["O", 0.86, 3.07, 0.63], ["O", 3.2, 0.81, 0.16], ["Sc", 2.42, 2.11, 1.74]], "+2, not settled": [["O", 0.63, -1.12, 0.29], ["O", -1.17, 0.06, 0.59], ["Sc", 0.03, 2.02, -1.04], ["Sc", -0.12, -0.6, 2.34], ["O", 1.46, 0.68, -2.04], ["O", -1.36, 0.96, -2.21], ["Sc", 2.5, -0.79, -1.03], ["Sc", -2.7, -0.26, -1.0], ["O", -1.49, -1.73, -1.84], ["O", 1.19, 0.98, 2.62], ["Sc", -0.05, -0.52, -3.03], ["O", 1.23, 2.91, 0.46], ["Sc", -0.13, -3.08, -0.98], ["O", 1.22, -2.04, -2.23], ["Sc", -2.24, 1.94, 1.6], ["O", -1.45, 3.11, 0.05]], "+1, not settled": [["O", 0.3, 0.2, 1.35], ["O", 0.31, -1.31, -0.39], ["Sc", 2.15, -0.41, 0.34], ["Sc", -1.05, -0.24, -2.07], ["Sc", -1.06, 2.07, 0.57], ["O", -2.19, 1.18, -0.9], ["O", 2.59, 0.9, -1.23], ["O", -2.34, -1.65, -1.15], ["O", -1.97, -1.81, 1.55], ["O", -2.34, 0.88, 1.84], ["Sc", -1.07, -0.45, 2.89], ["Sc", -1.07, -2.93, 0.06], ["Sc", -3.14, -0.37, 0.33], ["O", 0.39, 0.92, -3.09], ["O", -0.08, 3.17, -0.87], ["Sc", 1.46, 2.4, -2.12]], "-1, not settled": [["O", 0.56, 1.17, 0.34], ["Sc", -0.84, -1.5, -1.23], ["Sc", 1.66, 0.62, -1.33], ["Sc", -0.93, 1.03, 1.72], ["Sc", 1.25, -1.51, 1.24], ["O", -1.87, 2.06, 0.11], ["O", 0.45, -0.56, -2.73], ["O", 0.51, -0.19, 2.79], ["O", 2.78, -0.58, 0.15], ["O", 0.54, -2.8, -0.27], ["O", 0.54, 2.14, -2.21], ["O", -2.27, -0.21, -2.19], ["O", -2.2, -0.58, 2.36], ["O", -2.16, -2.46, 0.17], ["O", 2.79, 2.14, -0.36], ["Sc", -0.86, 0.95, -3.33]], "-2, not settled": [["O", 0.76, 1.06, 0.55], ["Sc", -0.81, -1.42, -1.17], ["Sc", 1.61, 0.65, -1.29], ["Sc", -0.91, 1.05, 1.69], ["Sc", 1.24, -1.38, 1.22], ["O", -1.83, 2.14, 0.13], ["O", 0.45, -0.54, -2.74], ["O", 0.56, -2.8, -0.25], ["O", 2.83, -0.58, 0.15], ["O", 0.48, -0.16, 2.88], ["O", 0.55, 2.19, -2.18], ["O", -2.31, -0.18, -2.21], ["O", -2.16, -2.43, 0.19], ["O", -2.2, -0.54, 2.36], ["Sc", -0.85, 0.97, -3.29], ["O", 2.82, 2.17, -0.37]]}}}, "notes": {"on all the methods": ["Charges from +4 to −2 were calculated, in a supercell of 80 atoms whose images lie 9.8 Å apart. There, at one mean-value k-point, away from Γ, VASP relaxed 130 defect structures with PBEsol, and then, with r²SCAN, the best at each charge that the defect held. A relaxation stops, often at its first step in the second functional, once it is predicted to gain under 4 meV more in the first or 8 meV in the second (16 after its first step), and that gain is counted. One that runs out of steps may have up to 50 meV left. The size correction (after Kumagai and Oba) uses a static permittivity of 15.6. Of the structures in PBEsol, 84 began from random places, at charges of +4, +3, +2, +1, 0, −1 and −2, and three of these came to no usable end. Where PBEsol left other forms near the best there, the lowest few were relaxed in r²SCAN too. Last, 15 in PBEsol began from the best structure of a nearby charge. That stage found no clearly lower state that is counted. Since the first supercell's size can decide between close structures, one more of them, at a charge of +1, was relaxed in r²SCAN in a larger one too. No clearly lower state came of that.", "Only its likeliest places and some random ones were calculated, so a lower one may have been missed.", "A guest that takes a host atom's site, and leaves that atom between the others, can count as this defect too, but the search often misses such forms. The values aren't compared with those of the two as separate defects, which may cost less.", "Only the nearest neighbours are listed, so longer bonds may be left out.", "Every value leaves out spin–orbit coupling, which in r²SCAN hardly changes the host's gap.", "The host was relaxed with its symmetry kept. On a coarser k-mesh that both codes took, VASP's gap with the supercell's PAW files differs from our DFT code's in HSE06 by −0.010 eV (−0.2%), and in DD-RSH-CAM by +0.015 eV (+0.2%).", "DD-RSH-CAM's share of exact exchange comes from the electronic permittivity in r²SCAN, and wasn't made self-consistent. Fitted to the screening in the random-phase approximation on r²SCAN's bands, its inverse range is 1.45 Å⁻¹.", "The search can still miss a lower structure. In 91 settled defects of a random sample, twelve further random starting structures at each charge that they held lowered the least energy at some Fermi level by over 0.1 eV in 11, in r²SCAN's first supercell. The median of those falls was 0.4 eV (17% of the gap), and the largest 1.9 eV. Counting unstable charges too, 27 of 424 states fell by over 0.1 eV. This record's values include no such further random structures.", "To scale any error here, 0.1 eV is 1.8% of this crystal's gap in HSE06. The tests and other runs of ours that the methods' notes cite mostly used earlier builds of the programs."], "on r²SCAN": ["Aligned by the mean electrostatic potential, HSE06's valence-band top lies 0.68 eV below r²SCAN's, and its conduction-band bottom 0.57 eV above r²SCAN's, whose gap is 4.45 eV with the supercell's settings. Unless it is said below, a deep level stays put while those edges move, so its depth changes by that edge's shift.", "With r²SCAN, VASP also relaxed the states that are stable or nearly so in a larger supercell, of 160 atoms whose images lie 13.9 Å apart, and corrected them likewise. That changed their energies by +0.03 eV at +4, +0.08 eV at +3, +0.08 eV at +2, 0.00 eV at +1, −0.04 eV at 0, −0.03 eV at −1 and +0.02 eV at −2. The results include those changes, while the structures and the relaxation that follows a capture are the first cell's. Any other charge takes the change of the nearest one that was repeated. Counting from the valence-band top, the first cell alone gave (+4/+2) at 2.42 eV; (+2/+1) at 3.11 eV; (+1/−1) at 3.44 eV; (−1/−2) at 4.28 eV. Not all of that is settled.", "The level (+4/+2) takes more than one electron at once (negative U), and there the charge +3 lies 0.31 eV higher.", "At a charge of +2, it has 2 O at 1.32 Å. At a charge of +1, with one unpaired electron and 48% of the atoms' spin on one C, it has 2 O at 1.40 Å. At a charge of +4, it has 3 O at 1.29 Å, and one O atom has moved 0.9 Å towards it. At a charge of −1, with one unpaired electron and 62% of the atoms' spin on one C and one O, it has 1 O at 1.34 Å, and one O atom has moved 1.4 Å away from it. At a charge of −2, it has 1 O at 1.41 Å, and one O atom has moved 1.4 Å away from it.", "At a charge of +4 the defect can capture an electron from the conduction-band bottom, which frees 2.93 eV. The atoms then move, by 2.0 amu^½ Å in mass-weighted distance, and give 1.65 eV to phonons, so the emission peaks at 1.28 eV. Of that relaxation, 0.40 eV is the correction for the cell's size, mostly for the ions' polarisation beyond it. The motion and its forces are only those within the cell. The two states' parabolas cross 0.25 eV up, which is the classical barrier to capture without light. Any error in HSE06's gap passes into these energies. This capture is at the level (+4/+3), 2.76 eV above the valence-band top and 2.93 eV below the conduction-band bottom. That isn't among the levels above, since the state at a charge of +3 misses being stable by 0.31 eV where it comes nearest. In that state, with one unpaired electron and 51% of the atoms' spin on one C, it has 3 O at 1.37 Å, and one O atom has moved 0.8 Å towards it. With the atoms held, the captured electron's level lies near its band as the supercell's own run has that, which needn't be at the edge from which these energies count. So it may be mixed with that band's states, which would weaken the forces, and the phonons' energy, the Huang–Rhys factor and any emission's width aren't settled. In our tests of an earlier version of this method in GaN, emission peaks were 0.15 to 0.9 eV too low, or 4 to 26% of its gap.", "The closed shell at a charge of 0 came out unstable beside a stable open one, from whose structure it may not have been started. So a lower form or spin of it may have been missed, and its energy and levels aren't settled. That charge may be the lowest in mid-gap, so the energy there isn't settled.", "These numbers aren't settled, and are only for information. The charges that came out stable are +4, +2, +1, −1 and −2. With the Fermi level at the valence-band top, the formation energy came out at 5.85 eV at a charge of 0. Counted from the valence-band top, the runs put the level (+1/−1) at 3.43 eV. In mid-gap the formation energy came out at 4.87 eV.", "With the Fermi level less than 1.43 eV above the valence-band top its energy is below zero, so it would form until it had pushed the Fermi level back.", "The size correction reaches 2.3 eV in the first supercell, so the energy at a charge of +4 is less sure. Its structure at a charge of 0 isn't described here, and may differ by bonds that are broken or made. HSE06 often makes so wide a gap too narrow, by a few tenths of an eV or, in the widest, by over 2 eV, so levels may lie further from one edge or both than is given, and one just inside the true gap may be missed. The edges' error also passes into the formation energies of charged states, and of those with a shallow or localised carrier.", "The chemical potentials rest on energies at 0 K in r²SCAN, by our DFT code, of the elements, the host and any competing phases, each relaxed within its symmetry and searched for lower magnetic states in small cells. Those phases were picked from lists of known and predicted crystals by earlier calculations and learned potentials' estimates, so one may have been missed. Unmeasured cells that seem to be only the host with a little of the guest weren't counted."], "on HSE06": ["Our DFT code then relaxed the perfect cell and seven of the defect's structures in HSE06, on the same lattice. The perfect cell's atoms moved by up to 0.01 Å, which gained 0.01 eV, and the defect's structures were given the same moves beforehand. The valence-band top and the gap of 5.71 eV are HSE06's by our DFT code for the crystal's own cell, whose atoms were relaxed likewise, but on a k-mesh and with its symmetry kept. That widened the gap by 0.02 eV.", "The study in r²SCAN has these doubts. The closed shell at a charge of 0 came out unstable beside a stable open one, from whose structure it may not have been started. So a lower form or spin of it may have been missed, and its energy and levels aren't settled. That charge may be the lowest in mid-gap, so the energy there isn't settled. The hybrid started only from its structures, so a level beside a charge of 0 isn't settled here either.", "At each structure's end our DFT code searched for a lower electronic state, with the net spin free. The atoms were held in that search, so it can miss a state that is lower only once they have moved. For the states that count it found none more than 0.03 eV lower.", "With r²SCAN, VASP also relaxed the states that are stable or nearly so in a larger supercell, of 160 atoms whose images lie 13.9 Å apart, and corrected them likewise. That changed their energies by +0.03 eV at +4, +0.08 eV at +3, +0.08 eV at +2, 0.00 eV at +1, −0.04 eV at 0, −0.03 eV at −1 and +0.02 eV at −2. HSE06 wasn't run in that cell, and its energies at those charges are given the same changes. Any other charge takes the change of the nearest one that was repeated.", "As the Fermi level rises through the gap, the defect's charge seems to go from +4 to +2, then +1, then −1, then −2. (+4/+2) lies 2.76 eV above the valence-band top and 2.96 eV below the conduction-band bottom. It takes more than one electron at once (negative U), and there the charge +3 lies 0.37 eV higher. (+2/+1) lies 3.35 eV above the valence-band top and 2.37 eV below the conduction-band bottom. (+1/−1) isn't settled, and came out 3.59 eV above the valence-band top and 2.12 eV below the conduction-band bottom. It takes more than one electron at once (negative U), and there the charge 0 lies 0.22 eV higher. (−1/−2) lies 4.46 eV above the valence-band top and 1.25 eV below the conduction-band bottom.", "Counting from the valence-band top, the study from r²SCAN's energies, in HSE06's gap of 5.69 eV on r²SCAN's structure, has (+4/+2) at 2.45 eV; (+2/+1) at 3.02 eV; (+1/−1) at 3.43 eV; (−1/−2) at 4.33 eV. Not all of that study's levels are settled.", "At a charge of +2, it has 2 O at 1.30 Å. At a charge of +1, with one unpaired electron and 45% of the atoms' spin on one C, it has 2 O at 1.40 Å. At a charge of +4, it has 3 O at 1.28 Å, and one O atom has moved 0.9 Å towards it. At a charge of −1, with one unpaired electron and 63% of the atoms' spin on one C and one O, it has 1 O at 1.34 Å, and one O atom has moved 1.4 Å away from it. At a charge of −2, it has 1 O at 1.41 Å, and one O atom has moved 1.4 Å away from it.", "The defect's own relaxation in HSE06 gained 0.06 eV at +4, 0.04 eV at +3, 0.03 eV at +2, 0.02 eV at +1, 0.01 eV at 0, 0.01 eV at −1 and 0.02 eV at −2.", "The following capture's numbers are only for information, and aren't settled, since one of its two states isn't counted as stable. At a charge of +3 the defect can capture a hole from the valence-band top, which frees 3.12 eV. The atoms then move, by 2.0 amu^½ Å in mass-weighted distance, and give 2.28 eV to phonons, so the emission peaks at 0.85 eV. Of that relaxation, 0.31 eV is the correction for the cell's size, mostly for the ions' polarisation beyond it. The motion and its forces are only those within the cell. By the forces that set off that motion, the phonons' mean energy is 93 meV, and so the Huang–Rhys factor is 25. That makes the band 1.08 eV wide at half its height in the cold, and 1.11 eV at 300 K. The two states' parabolas cross 0.08 eV up, which is the classical barrier to capture without light. Any error in HSE06's gap passes into these energies. This capture is at the level (+4/+3), 3.12 eV above the valence-band top and 2.59 eV below the conduction-band bottom. That isn't among the levels above, since the state at a charge of +3 misses being stable by 0.37 eV where it comes nearest. In that state, with one unpaired electron and 44% of the atoms' spin on one C, it has 3 O at 1.37 Å, and one O atom has moved 0.8 Å towards it.", "HSE06 often makes so wide a gap too narrow, by a few tenths of an eV or, in the widest, by over 2 eV, so levels may lie further from one edge or both than is given, and one just inside the true gap may be missed."], "on DD-RSH-CAM": ["Our DFT code then relaxed the perfect cell and seven of the defect's structures in DD-RSH-CAM, on the same lattice. The perfect cell's atoms moved by up to 0.01 Å, which gained 0.05 eV, and the defect's structures were given the same moves beforehand. The valence-band top and the gap of 7.28 eV are DD-RSH-CAM's by our DFT code for the crystal's own cell, whose atoms were relaxed likewise, but on a k-mesh and with its symmetry kept. That widened the gap by 0.05 eV. DD-RSH-CAM's share of exact exchange falls from 100% at short range to 24% at long range, which is the inverse of the crystal's electronic permittivity, and is half way between at 0.3 Å.", "The study in r²SCAN has these doubts. The closed shell at a charge of 0 came out unstable beside a stable open one, from whose structure it may not have been started. So a lower form or spin of it may have been missed, and its energy and levels aren't settled. That charge may be the lowest in mid-gap, so the energy there isn't settled. The hybrid started only from its structures, so a level beside a charge of 0 isn't settled here either.", "At each structure's end our DFT code searched for a lower electronic state, with the net spin free. The atoms were held in that search, so it can miss a state that is lower only once they have moved. For the states that count it found none more than 0.03 eV lower.", "With r²SCAN, VASP also relaxed the states that are stable or nearly so in a larger supercell, of 160 atoms whose images lie 13.9 Å apart, and corrected them likewise. That changed their energies by +0.03 eV at +4, +0.08 eV at +3, +0.08 eV at +2, 0.00 eV at +1, −0.04 eV at 0, −0.03 eV at −1 and +0.02 eV at −2. DD-RSH-CAM wasn't run in that cell, and its energies at those charges are given the same changes. Any other charge takes the change of the nearest one that was repeated.", "As the Fermi level rises through the gap, the defect's charge seems to go from +4 to +2, then +1, then −1, then −2. (+4/+2) lies 3.66 eV above the valence-band top and 3.61 eV below the conduction-band bottom. It takes more than one electron at once (negative U), and there the charge +3 lies 0.34 eV higher. (+2/+1) lies 4.29 eV above the valence-band top and 2.98 eV below the conduction-band bottom. (+1/−1) isn't settled, and came out 4.52 eV above the valence-band top and 2.76 eV below the conduction-band bottom. It takes more than one electron at once (negative U), and there the charge 0 lies 0.34 eV higher. (−1/−2) lies 5.49 eV above the valence-band top and 1.78 eV below the conduction-band bottom.", "Counting from the valence-band top, the study from r²SCAN's energies, in HSE06's gap of 5.7 eV, has (+4/+2) at 2.45 eV; (+2/+1) at 3.02 eV; (+1/−1) at 3.43 eV; (−1/−2) at 4.33 eV. That puts (+4/+2) 3.24 eV, (+2/+1) 2.67 eV, (+1/−1) 2.26 eV and (−1/−2) 1.36 eV below HSE06's conduction-band bottom. Not all of that study's levels are settled.", "At a charge of +2, it has 2 O at 1.29 Å. At a charge of +1, with one unpaired electron and 48% of the atoms' spin on one C, it has 2 O at 1.39 Å. At a charge of +4, it has 3 O at 1.26 Å, and one O atom has moved 0.9 Å towards it. At a charge of −1, with one unpaired electron and 66% of the atoms' spin on one C and one O, it has 1 O at 1.33 Å, and one O atom has moved 1.4 Å away from it. At a charge of −2, it has 1 O at 1.41 Å, and one O atom has moved 1.4 Å away from it.", "The defect's own relaxation in DD-RSH-CAM gained 0.18 eV at +4, 0.10 eV at +3, 0.10 eV at +2, 0.05 eV at +1, 0.03 eV at 0, 0.02 eV at −1 and 0.03 eV at −2.", "The following capture's numbers are only for information, and aren't settled, since one of its two states isn't counted as stable. At a charge of +3 the defect can capture an electron from the conduction-band bottom, which frees 3.96 eV. The atoms then move, by 6.2 amu^½ Å in mass-weighted distance, and give 2.48 eV to phonons, so the emission peaks at 1.48 eV. Of that relaxation, 0.33 eV is the correction for the cell's size, mostly for the ions' polarisation beyond it. The motion and its forces are only those within the cell. Any error in DD-RSH-CAM's gap passes into these energies. So this capture's relaxation probably includes a step from one well to another, which one pair of parabolas doesn't describe, and no phonon energy, Huang–Rhys factor, barrier or width is given. This capture is at the level (+3/+2), 3.32 eV above the valence-band top and 3.96 eV below the conduction-band bottom. That isn't among the levels above, since the state at a charge of +3 misses being stable by 0.34 eV where it comes nearest. In that state, with one unpaired electron and 46% of the atoms' spin on one C, it has 3 O at 1.35 Å, and one O atom has moved 0.8 Å towards it.", "In our tests on oxides of Zn, Cd or main-group metals, DD-RSH-CAM's gap was usually wider than the measured one, in nine of them by 0.7 eV on average. So this gap may be too wide, and levels may lie nearer one edge or both than is given."]}, "run_times": ["HSE06 single point, with a search for lower states, in our DFT code, 2 runs (80 to 81 atoms): 432 to 1,130 s each on 8 vCPUs (Intel Xeon).", "HSE06 relaxation, with a search for lower states, in our DFT code, 8 runs (80 to 81 atoms): 634 to 1,596 s each on 8 vCPUs (AMD EPYC, Intel Xeon).", "HSE06 band edges of the host in our DFT code (40 atoms): 44 s on 16 vCPUs (AMD EPYC).", "HSE06 relaxation of the host's own cell in our DFT code (40 atoms): 368 s on 8 vCPUs (Intel Xeon).", "HSE06 band edges of the host in our DFT code (40 atoms): 79 s on 8 vCPUs (AMD EPYC).", "DD-RSH-CAM single point, with a search for lower states, in our DFT code, 2 runs (80 to 81 atoms): 582 to 713 s each on 8 vCPUs (AMD EPYC, Intel Xeon).", "DD-RSH-CAM relaxation, with a search for lower states, in our DFT code, 9 runs (80 to 81 atoms): 538 to 2,941 s each on 8 vCPUs (AMD EPYC, Intel Xeon).", "DD-RSH-CAM band edges of the host in our DFT code, 2 runs (40 atoms): 67 to 193 s each on 16 vCPUs (AMD EPYC, Intel Xeon).", "DD-RSH-CAM relaxation of the host's own cell in our DFT code (40 atoms): 847 s on 8 vCPUs (Intel Xeon).", "HSE06 single point of a reference in our DFT code (4 atoms): 24 s on 8 vCPUs (AMD EPYC).", "r²SCAN single point, with a search for lower states, in our DFT code, 6 runs (80 to 81 atoms): 43 to 203 s each on 8 vCPUs (AMD EPYC, Intel Xeon).", "r²SCAN single point of a reference in our DFT code (4 atoms): 4 s on 8 vCPUs (AMD EPYC).", "G₀W₀ of the host in our DFT code (40 atoms): 17 s on 16 vCPUs (AMD EPYC).", "G₀W₀ of a doped supercell in our DFT code, 3 runs (81 atoms): 59 to 73 s each on 16 vCPUs (AMD EPYC)."]}